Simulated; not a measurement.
{"material": "amorphous SiO₂/largely crystalline HfO₂ with an oxide layer of 50% Dy and 50% Hg", "family": "dipole layers between amorphous silica and largely crystalline hafnia", "design": {"dopant": "Hg", "codopant": "Dy", "share": 50}, "added_cations_1e14_per_cm2": {"Dy": 3.63, "Hg": 3.63}, "method": "Learned potentials made this structure. NEP89 quenched the two films, and PET-MAD relaxed them, and then, with every mass set to 25 u, melted the middle of the stack at 5000 K, held it at 3200 K for 4.5 ps, cooled it to 1400 K in 9 ps and then to 100 K, and relaxed it. r²SCAN in our DFT code at 500 eV (PAW, Γ point, dipole correction) then relaxed it for up to 12 steps, towards 0.12 eV/Å. Atoms tagged 0 stayed where the potentials put them, and those tagged 2 moved as one body. The undoped stacks' and crystalline oxides' values were calculated beforehand in our DFT code, with the same PAW files. A threshold shift is the vacuum step of a blank, which is the same stack with a layer of HfO₂, less this stack's. The learned potential is poor for open 4f shells, so it melted Y in place of Dy, and only the DFT relaxation tells the two apart. There Dy is trivalent, with its 4f electrons held in the core, so their levels are left out of the gap.", "check_against_measurements": "This method missed its check: for six elements, differences between mean shifts were 0.32 V off, where 0.25 was allowed and predicting no change gives 0.44. That supports a large change's direction, and not its size. The other quantities are unchecked. Measured with Dy alone, in other stacks: about −0.25 V from a 1 nm cap, of which an unknown share reached the interface (Van Elshocht et al., Journal of Vacuum Science and Technology B 27, 209, 2009). No measured shift was compared for Hg.", "limits": "There is no silicon channel, gate metal or fixed charge, and the layer was put at the interface by hand. The potentials have no explicit long-range electrostatics. PET-MAD's energies favour large dipoles more than r²SCAN's do, so it probably exaggerates differences between layers. The slab's free faces can set its gap. The melt's height is fixed by an assumed volume for each oxide, which the added thickness mostly repeats.", "note": "This is one small glass. Its step scatters from glass to glass by 0.6 to 1.2 V, depending on the layer, so only the mean of many is a prediction. A state's shares are as our DFT code divides it among the atoms, and another division would give other shares.", "caution": "Some of these results are doubtful; see the notes after them.", "zero_of_the_shifts": "The blank only adds HfO₂ to HfO₂, which should shift nothing, yet its vacuum step lies 0.26 ± 0.05 V from that of the stack with no layer, for an unknown cause. So the zero of these shifts is unsure by about that much, and those from the blank were mostly more negative than the measured ones.", "r2SCAN": {"vacuum_step_hafnia_less_silica_eV": -0.403, "slab_gap_eV": 0.927, "highest_filled_state_shares": {"O": 0.95, "Si": 0.0, "Hf": 0.05, "Dy": 0.0, "Hg": 0.0}, "lowest_empty_state_shares": {"O": 0.49, "Si": 0.03, "Hf": 0.0, "Dy": 0.0, "Hg": 0.48}, "threshold_shift_V": -1.982, "largest_force_left_eV_per_angstrom": 0.748, "dopants": {"Dy": {"effective_coordination_number": 4.93, "oxygen_bond_angstrom": 2.206, "share_of_its_oxygens_on_Si": 0.65, "share_of_its_oxygens_on_Hf": 0.41}, "Hg": {"effective_coordination_number": 3.18, "oxygen_bond_angstrom": 2.178, "share_of_its_oxygens_on_Si": 0.82, "share_of_its_oxygens_on_Hf": 0.18}}, "Si_O_Si_bridges": 40, "oxygens_on_one_Si": 16, "O_O_bonds": 0}, "structure_from_the_learned_potentials": {"cell_angstrom": [10.5, 10.5, 29.0], "elements": "O Si Si Si O O O Si O O O Si Si O Si O Si Si Si O Si O O Si O O O Si Si O O O O O Si O O Si O O Si O O O O Si O O Si O O O O Si O Si O O O Si Si O O Si O O O O O O O O Hf O O Hf O O O O Hf O O Hf Hf O Hf O O O Hf O Hf O O O O O Hf O Hf O O O Hf O O Hf O O Hf Hf O O Hf O O O O Hf Hf O O O O Hf O Hf O O Hf O O O Hf O O O Hf O Hf O O Hf O Dy O Hg Dy O Dy O O Dy O Hg O O O O Hg Hg", "tags": "111000111110010001101110010110011100010110000011001010110000011100100001212122111212211222111112212121112212111121222211221111222212112222221121111111111111111111", "positions_angstrom": [[2.041, 4.512, 11.461], [3.178, 4.766, 12.636], [6.304, 7.367, 9.121], [1.159, 3.825, 5.877], [6.919, 7.622, 5.892], [6.469, 1.469, 6.114], [10.341, 4.345, 9.888], [7.065, 1.142, 15.037], [8.373, 0.238, 15.265], [7.673, 8.195, 13.893], [4.498, 8.355, 13.973], [8.874, 3.632, 6.202], [10.361, 4.846, 8.377], [4.659, 5.003, 11.996], [3.841, 4.795, 5.68], [1.033, 4.197, 7.463], [7.846, 0.888, 6.791], [7.885, 0.284, 9.889], [4.799, 10.029, 9.798], [4.77, 3.497, 5.281], [5.605, 4.714, 10.689], [9.47, 0.929, 10.049], [2.115, 0.297, 13.166], [8.081, 8.376, 6.776], [1.217, 0.791, 8.113], [9.937, 7.424, 12.497], [1.856, 8.238, 7.294], [4.963, 9.402, 15.173], [0.606, 0.871, 9.68], [8.982, 2.022, 6.495], [10.392, 9.069, 8.746], [5.953, 8.698, 16.264], [5.396, 8.502, 9.837], [6.769, 3.688, 10.968], [2.26, 1.358, 7.011], [3.602, 4.779, 7.28], [3.718, 9.927, 8.504], [8.762, 7.019, 13.549], [2.317, 4.683, 5.088], [7.277, 2.264, 13.943], [0.732, 3.582, 11.068], [7.567, 8.204, 8.336], [1.594, 2.268, 5.862], [10.159, 4.002, 5.25], [4.715, 6.122, 5.359], [6.066, 3.047, 6.164], [2.884, 6.194, 13.391], [6.138, 0.478, 10.058], [0.318, 7.854, 7.77], [0.245, 6.421, 8.543], [1.301, 10.229, 10.637], [8.157, 9.908, 6.235], [10.271, 3.318, 12.292], [4.162, 3.597, 8.222], [4.376, 4.15, 9.703], [3.024, 7.803, 13.506], [7.372, 3.883, 5.64], [3.384, 2.216, 7.823], [7.768, 0.681, 8.377], [3.17, 9.232, 7.128], [5.41, 7.195, 6.369], [1.248, 2.257, 10.267], [6.348, 6.14, 10.185], [2.456, 10.086, 11.795], [5.585, 6.609, 7.884], [2.811, 0.039, 6.234], [3.883, 10.446, 11.062], [9.612, 7.793, 6.649], [8.996, 4.578, 7.525], [4.389, 8.449, 6.437], [5.712, 3.369, 7.736], [9.954, 7.01, 18.187], [4.295, 10.492, 23.483], [0.251, 9.096, 16.641], [5.767, 10.493, 22.098], [3.485, 0.051, 19.776], [3.002, 8.749, 23.856], [8.288, 6.991, 21.904], [8.089, 5.618, 13.23], [7.061, 8.679, 20.26], [5.906, 1.994, 18.287], [8.291, 3.492, 21.905], [1.881, 7.061, 18.202], [4.295, 3.492, 23.486], [6.879, 5.245, 22.39], [1.903, 8.721, 20.276], [0.609, 5.134, 18.594], [5.762, 6.993, 22.096], [0.196, 1.742, 23.906], [0.196, 8.743, 23.909], [0.975, 1.758, 18.277], [4.704, 3.63, 18.135], [8.429, 3.613, 19.782], [7.201, 3.722, 18.251], [1.872, 5.282, 20.245], [3.042, 10.493, 21.898], [5.443, 8.741, 23.911], [1.114, 1.754, 16.334], [9.547, 3.492, 23.486], [10.045, 3.186, 18.732], [1.629, 5.246, 22.384], [2.041, 3.569, 18.31], [3.738, 10.13, 15.854], [0.619, 4.945, 16.578], [1.632, 1.744, 22.383], [0.511, 6.995, 22.093], [4.414, 5.286, 20.104], [6.882, 1.742, 22.391], [1.963, 1.763, 20.234], [7.413, 1.688, 19.974], [5.859, 8.639, 18.369], [8.531, 7.005, 19.713], [5.767, 3.493, 22.099], [9.599, 5.286, 20.012], [1.631, 8.745, 22.382], [0.516, 10.494, 22.093], [0.194, 5.244, 23.909], [5.44, 5.244, 23.912], [7.171, 6.89, 18.217], [3.335, 3.521, 19.801], [9.545, 6.993, 23.486], [8.293, 10.486, 21.906], [4.638, 6.908, 18.152], [7.707, 9.641, 18.024], [2.137, 10.442, 18.291], [8.399, 10.288, 19.738], [3.04, 3.495, 21.902], [9.55, 10.49, 23.485], [8.254, 5.245, 23.86], [8.256, 1.745, 23.861], [0.617, 8.878, 18.65], [3.0, 5.248, 23.855], [4.394, 8.704, 19.904], [5.135, 0.07, 18.44], [6.881, 8.743, 22.389], [3.036, 7.002, 21.9], [0.515, 3.495, 22.094], [3.004, 1.745, 23.855], [4.292, 6.994, 23.484], [5.444, 1.742, 23.912], [3.236, 7.025, 19.719], [9.649, 8.683, 20.086], [8.254, 8.742, 23.862], [5.82, 5.314, 18.647], [2.612, 8.452, 12.064], [8.335, 8.776, 16.007], [5.905, 0.037, 14.356], [6.84, 9.718, 12.568], [8.16, 3.645, 12.607], [3.099, 3.583, 13.724], [0.831, 7.034, 16.004], [4.514, 1.868, 19.967], [6.392, 1.622, 16.436], [1.734, 10.426, 15.29], [9.459, 7.024, 15.05], [1.741, 3.775, 15.237], [7.094, 5.272, 20.285], [1.982, 8.233, 14.647], [8.006, 9.503, 10.854], [10.108, 0.346, 18.881], [10.112, 8.244, 10.678], [2.781, 6.789, 9.874]]}, "structure_after_r2SCAN": {"cell_angstrom": [10.5, 10.5, 29.0], "elements": "O Si Si Si O O O Si O O O Si Si O Si O Si Si Si O Si O O Si O O O Si Si O O O O O Si O O Si O O Si O O O O Si O O Si O O O O Si O Si O O O Si Si O O Si O O O O O O O O Hf O O Hf O O O O Hf O O Hf Hf O Hf O O O Hf O Hf O O O O O Hf O Hf O O O Hf O O Hf O O Hf Hf O O Hf O O O O Hf Hf O O O O Hf O Hf O O Hf O O O Hf O O O Hf O Hf O O Hf O Dy O Hg Dy O Dy O O Dy O Hg O O O O Hg Hg", "tags": "111000111110010001101110010110011100010110000011001010110000011100100001212122111212211222111112212121112212111121222211221111222212112222221121111111111111111111", "positions_angstrom": [[2.102, 4.39, 11.517], [3.384, 4.616, 12.698], [6.304, 7.348, 9.116], [1.159, 3.825, 5.877], [6.919, 7.622, 5.892], [6.469, 1.469, 6.114], [10.445, 4.348, 9.91], [7.025, 1.098, 15.003], [8.302, 0.153, 15.176], [7.627, 8.131, 13.835], [4.553, 8.307, 13.878], [8.874, 3.632, 6.202], [10.361, 4.846, 8.377], [4.821, 4.846, 12.022], [3.841, 4.795, 5.68], [1.033, 4.197, 7.463], [7.846, 0.888, 6.791], [7.806, 0.322, 9.89], [4.782, 9.986, 9.799], [4.77, 3.497, 5.281], [5.683, 4.65, 10.63], [9.459, 0.9, 10.048], [2.08, 0.128, 13.158], [8.081, 8.376, 6.776], [1.217, 0.791, 8.113], [9.926, 7.67, 12.516], [1.856, 8.238, 7.294], [4.964, 9.343, 15.142], [0.589, 0.801, 9.656], [8.982, 2.022, 6.495], [10.392, 9.069, 8.746], [5.972, 8.634, 16.181], [5.399, 8.475, 9.84], [6.859, 3.609, 10.833], [2.26, 1.358, 7.011], [3.602, 4.779, 7.28], [3.718, 9.927, 8.504], [8.704, 6.984, 13.528], [2.317, 4.683, 5.088], [7.212, 2.2, 13.867], [0.746, 3.441, 11.062], [7.567, 8.204, 8.336], [1.594, 2.268, 5.862], [10.159, 4.002, 5.25], [4.715, 6.122, 5.359], [6.066, 3.047, 6.164], [2.98, 6.111, 13.256], [6.088, 0.483, 10.037], [0.318, 7.854, 7.77], [0.245, 6.421, 8.543], [1.268, 10.147, 10.619], [8.157, 9.908, 6.235], [10.27, 3.248, 12.27], [4.162, 3.597, 8.222], [4.391, 4.136, 9.711], [3.092, 7.734, 13.503], [7.372, 3.883, 5.64], [3.384, 2.216, 7.823], [7.768, 0.681, 8.377], [3.17, 9.232, 7.128], [5.41, 7.195, 6.369], [1.285, 2.158, 10.272], [6.384, 6.109, 10.169], [2.421, 9.973, 11.774], [5.585, 6.609, 7.884], [2.811, 0.039, 6.234], [3.856, 10.328, 11.083], [9.612, 7.793, 6.649], [8.996, 4.578, 7.525], [4.389, 8.449, 6.437], [5.712, 3.369, 7.736], [9.944, 6.938, 18.071], [4.31, 10.392, 23.394], [0.202, 9.012, 16.551], [5.782, 10.393, 22.009], [3.468, -0.052, 19.684], [3.017, 8.649, 23.766], [8.302, 6.891, 21.815], [8.208, 5.598, 12.942], [7.071, 8.583, 20.155], [5.909, 1.897, 18.263], [8.305, 3.392, 21.816], [1.88, 6.958, 18.119], [4.31, 3.392, 23.397], [6.894, 5.145, 22.301], [1.915, 8.639, 20.171], [0.607, 5.025, 18.556], [5.777, 6.893, 22.007], [0.211, 1.642, 23.817], [0.21, 8.643, 23.82], [0.973, 1.662, 18.218], [4.713, 3.521, 18.059], [8.427, 3.525, 19.705], [7.213, 3.626, 18.168], [1.892, 5.181, 20.152], [3.056, 10.393, 21.808], [5.458, 8.641, 23.822], [1.199, 1.692, 16.247], [9.562, 3.392, 23.397], [10.053, 3.077, 18.679], [1.643, 5.147, 22.295], [2.046, 3.479, 18.222], [3.701, 9.997, 15.804], [0.582, 4.836, 16.512], [1.647, 1.644, 22.294], [0.526, 6.895, 22.004], [4.429, 5.196, 19.999], [6.897, 1.642, 22.302], [1.963, 1.653, 20.115], [7.406, 1.597, 19.9], [5.851, 8.552, 18.328], [8.524, 6.913, 19.624], [5.782, 3.393, 22.01], [9.6, 5.199, 19.916], [1.646, 8.645, 22.292], [0.531, 10.394, 22.003], [0.208, 5.144, 23.82], [5.455, 5.144, 23.823], [7.178, 6.817, 18.112], [3.356, 3.433, 19.717], [9.56, 6.893, 23.397], [8.308, 10.386, 21.816], [4.638, 6.832, 18.062], [7.695, 9.598, 17.947], [2.118, 10.331, 18.165], [8.41, 10.205, 19.674], [3.054, 3.395, 21.813], [9.564, 10.39, 23.396], [8.268, 5.145, 23.77], [8.271, 1.645, 23.772], [0.6, 8.786, 18.602], [3.014, 5.148, 23.766], [4.4, 8.61, 19.842], [5.099, -0.029, 18.333], [6.895, 8.643, 22.3], [3.05, 6.902, 21.811], [0.529, 3.395, 22.004], [3.018, 1.645, 23.765], [4.307, 6.894, 23.395], [5.458, 1.642, 23.823], [3.242, 6.923, 19.634], [9.647, 8.59, 20.006], [8.268, 8.642, 23.773], [5.833, 5.221, 18.542], [2.562, 8.295, 12.017], [8.332, 8.711, 16.008], [5.819, 0.036, 14.31], [6.787, 9.752, 12.601], [8.138, 3.554, 12.559], [3.23, 3.475, 13.792], [0.793, 6.927, 16.034], [4.514, 1.762, 19.897], [6.354, 1.581, 16.376], [1.686, 10.299, 15.322], [9.45, 6.903, 14.962], [1.825, 3.722, 15.303], [7.105, 5.194, 20.18], [2.026, 8.045, 14.631], [7.935, 9.543, 10.867], [10.106, 0.252, 18.792], [9.853, 8.42, 10.613], [1.104, 6.408, 11.577]]}, "notes_on_the_results": {"known_limit": "Where our DFT code holds a lanthanide's 4f shell in the core, it uses pslibrary's PAW files with an added f projector. That projector was set by agreement with VASP, so a repeat in VASP isn't wholly independent. "}, "run_times": ["melt and quench of 2 cells with the learned potential PET-MAD, 64 runs (162 atoms): 2,277 to 5,205 s each on 4 vCPUs (AMD EPYC, Intel Xeon).", "r²SCAN relaxation in our DFT code, 122 runs (162 atoms): 187 to 1,549 s each on 16 vCPUs (AMD EPYC, Intel Xeon).", "HSE06 single point in our DFT code, 3 runs (162 atoms): 560 to 1,473 s each on 16 vCPUs (AMD EPYC, Intel Xeon)."]}